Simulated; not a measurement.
{"formula": "Lu2CuPo2O6(SO4)2", "space_group": "P-1", "property": "orbital make-up of the electronic states", "method": {"name": "r²SCAN+U (U = 3 eV on Cu), with Löwdin's projections of the states", "program": "our DFT code", "known_error": "In our tests on eleven compounds of Cr to Ni, VASP's U, which acts on other orbitals than our DFT code's, gave the d states 1 to 9 points more of the valence edge, in one made the lowest empty state another band's, and moved the d states' centre up by up to 0.4 eV and the anion's p down by up to 0.6 in the five where those were compared, while another choice of orbitals often changes a share by 10 to 60% of itself."}, "notes": ["Our DFT code projects the states on free atoms' orbitals, made orthogonal by Löwdin's method, and our own script averages over energy, so counts and shares are approximate.", "A shell's centre is the mean energy of the middle 80% of its filled states, over all its element's atoms, and its marks are the means around their 10% and 90% points. Its count includes its share of the bonds, so a formally empty shell has one too.", "What a shell has below the lowest energy that is counted, as in the 2s bands of N, O and F, is left out, so its count can be short.", "Energies are from the valence-band top, and states are counted down to −12 eV. A shell may have gaps between its marks, so its centre is a mean and needn't be a level. Weight in a distant band can pull a mark far out, and the centre too.", "The U lowers the filled states of the shell that it acts on and raises the empty ones, so these figures depend on its size.", "The shares of the highest filled and the lowest empty state are means over any states that are degenerate with them. Those within 0.3 eV can differ, since a flatter band nearby can outweigh that state.", "The rest of the states lies in shells that aren't named, such as most elements' outer s, or in no orbital, as between the atoms. Most metals' empty p shells aren't projected on, so their neighbours' counts and shares take in part of that weight.", "The d shell of Lu is wide enough to take in part of the neighbours' states, so its weight in the filled states can be too high.", "r²SCAN puts Lu's filled 4f levels too high, so their centre is too shallow.", "These states are calculated without spin–orbit coupling, which would split Lu 4f and Po 6p.", "The remaining notes are on the crystal's structure and ground state.", "Nearly all the compounds of Po from which the hull is built are copies of like elements' compounds, so a missing competing phase is likelier than usual.", "In our tests on ten oxides and oxychlorides of divalent Cu, the gap in r²SCAN with a U missed measured ones by 0.4 eV on average, and was from 1.0 too narrow to 0.4 too wide.", "r²SCAN+U can choose the wrong magnetic order, or give one to a crystal that really has none."], "caution": "The crystal's structure or ground state is in some doubt; see the notes after the results.", "structure": {"cell": {"a": 5.384, "b": 8.09, "c": 8.148, "alpha": 115.6, "beta": 105.02, "gamma": 97.96}, "sites": [["Lu", "2i", 0.3326, 0.2703, 0.464], ["Cu", "1a", 0, 0, 0], ["Po", "2i", 0.3667, 0.7385, 0.8789], ["S", "2i", 0.093, 0.768, 0.2704], ["O", "2i", 0.0316, 0.2628, 0.928], ["O", "2i", 0.0404, 0.8022, 0.7701], ["O", "2i", 0.1105, 0.3306, 0.6827], ["O", "2i", 0.1948, 0.973, 0.4157], ["O", "2i", 0.3214, 0.6843, 0.2793], ["O", "2i", 0.3832, 0.059, 0.1394], ["O", "2i", 0.381, 0.5789, 0.6142]], "relaxed_in": "r²SCAN+U (U = 3 eV on Cu)", "starting_structure": "a guess, made by putting other elements into another crystal's structure, with its cell estimated from like compounds, by learned potentials and a fit to DFT's volumes"}, "values": {"filled_shells": {"Lu 5d": {"electrons_per_atom": 1.2, "centre_eV": -3.72, "lower_mark_eV": -7.8, "upper_mark_eV": -1.3}, "Lu 4f": {"electrons_per_atom": 14.0, "centre_eV": -2.13, "lower_mark_eV": -2.5, "upper_mark_eV": -1.7}, "Cu 3d": {"electrons_per_atom": 9.2, "centre_eV": -3.15, "lower_mark_eV": -5.4, "upper_mark_eV": -1.1}, "Po 6p": {"electrons_per_atom": 1.8, "centre_eV": -4.2, "lower_mark_eV": -6.3, "upper_mark_eV": -1.7}, "S 3p": {"electrons_per_atom": 1.2, "centre_eV": -6.68, "lower_mark_eV": -7.1, "upper_mark_eV": -4.2}, "O 2p": {"electrons_per_atom": 4.9, "centre_eV": -2.98, "lower_mark_eV": -6.7, "upper_mark_eV": -0.9}}, "shares_within_0.3_eV_of_the_valence_band_top_percent": {"O 2p": 73, "Cu 3d": 20, "Lu 4f": 1, "Lu 5d": 1, "Po 6p": 1, "the rest": 3}, "shares_within_0.3_eV_of_the_conduction_band_bottom_percent": {"Cu 3d": 63, "O 2p": 26, "Po 6p": 4, "Lu 5d": 1, "the rest": 6}, "shares_of_the_highest_filled_state_percent": {"O 2p": 75, "Cu 3d": 21, "Lu 4f": 1, "Lu 5d": 1, "the rest": 3}, "shares_of_the_lowest_empty_state_percent": {"Cu 3d": 64, "O 2p": 23, "Po 6p": 6, "Lu 5d": 1, "the rest": 6}, "other_spins_edge_below_the_valence_band_top_eV": 0.36, "other_spins_edge_above_the_conduction_band_bottom_eV": 1.53, "top_and_bottom_have_opposite_spins": true}, "ground_state": {"method": "r²SCAN+U", "program": "our DFT code", "energy_above_hull_meV_per_atom": 0, "magnetic_order": "ferromagnetic", "kind_of_order_is_decided_in_this_method": false}, "notes_on_the_results": {"notes": ["The remaining notes are on the crystal's structure and ground state.", "The magnetic order is undecided, since the lowest states are too close to rank with confidence.", "The gap depends on the order: in r²SCAN+U and on the same k-points, another state, with opposed spins and no net moment, has a gap that is 0.16 eV wider.", "The electrons with a U may settle in several states, and this is the lowest that a search found in this cell."]}, "run_times": {"this_property": ["Our DFT code, r²SCAN+U single point with density of states (21 atoms, 80 k-points, 704-point k-mesh for the density of states, spin-polarised): 7.5 min on 16 vCPUs (Intel Xeon)."]}}